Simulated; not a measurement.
{"material": "amorphous Sn₆₈Al₁₈In₁₄ oxide", "family": "amorphous oxide semiconductors", "design": {"base": "Sn", "second": "Al", "second_percent": 18, "third": "In", "third_percent": 14, "fourth": null, "fourth_percent": 0}, "nominal_atomic_percent": {"Al": 6.34, "In": 4.93, "O": 64.79, "Sn": 23.94}, "method": "One cell of this glass, which learned potentials quenched from the melt and DFT then relaxed. One cell's values scatter about the glass's. Springs kept the hot anions from pairing. So fast a quench leaves more disorder than a real glass has, and the composition may really crystallise or unmix. VASP then calculated the cells in r²SCAN+rVV10 at one k-point, without spin. A learned potential proposes how the ions follow a strain or a field, and directions in which it slides are pinned. That can leave one cell's modulus a fifth too high. The moduli are Voigt's averages, an upper bound. Neighbours are counted within 1.32 times the cation's usual distance to its three nearest anions, and their means are over the cations. The mean bond length averages each kind of bond's median. The formation energy is from the elements' crystals and molecules, with no correction. The electrons' responses are plain r²SCAN's. The spectrum is of independent electrons on a finer mesh, with the empty bands raised by HSE06's shift. Tauc's line is fitted where α is 30,000 to 200,000 per cm, and no gap is given where it ends well below the cells' lowest transitions. The index is at 633 nm, from ε∞ in a finite field, with that spectrum's dispersion.", "check_against_measurements": {"summary": "Against measurements on dense films and bulk glasses of oxides and oxynitrides, this method's mean error, and its root-mean-square error in a change, were: density 1% low and 5% (45 cases); Young's modulus 18% low and 21% (29 cases); index 1% high and 3% (34 cases); dielectric constant κ 3% low and 37% (76 cases); Tauc gap 13% low and 23% (31 cases, and 1 with no value). Over amorphous materials of all sorts, they were 1% high and 2% for 50 bond lengths, and 1% high and 13% for 53 coordination numbers. No formation energy or thermal conductivity was compared.", "properties": {"density": {"bar": "met", "least_change_taken_as_resolved": "12%"}, "Young's modulus": {"bar": "missed, with an error in a change of 21% (23% among films), against a bar of 11% and 64% for predicting no change", "least_change_taken_as_resolved": "26%"}, "refractive index": {"bar": "missed, with an error in a change of 4.1% among films, against a bar of 3.5% and 19% for predicting no change", "least_change_taken_as_resolved": "7%"}, "dielectric constant κ": {"bar": "missed, with an error in a change of 37% (45% among films), against a bar of 15% and 90% for predicting no change", "least_change_taken_as_resolved": "57%"}, "mean bond length": {"bar": "missed, with an error in a change of 2.7% among films, against a bar of 2% and 22% for predicting no change", "least_change_taken_as_resolved": "4%"}, "mean coordination number": {"bar": "missed, with an error in a change of 13% (15% among films), against a bar of 10% and 69% for predicting no change", "least_change_taken_as_resolved": "17%"}}}, "atoms_in_the_cell": {"Al": 6, "In": 6, "O": 66, "Sn": 24}, "density_g_per_cm3": 6.21, "youngs_modulus_gpa": 127.413, "mean_coordination": 5.722, "mean_bond_length_angstrom": 2.052, "formation_energy_ev_per_atom": -1.968, "bulk_modulus_gpa": 129.035, "shear_modulus_gpa": 47.705, "failures": [], "structure_from_the_learned_potential": {"cubic_cell_side_angstrom": 10.841, "positions_angstrom": {"Al": [[7.42, 1.14, 1.164], [2.802, 5.72, 8.924], [5.894, 0.354, 5.156], [1.16, 4.38, 0.482], [9.535, 2.45, 10.261], [4.749, 7.938, 8.929]], "In": [[0.365, 2.008, 5.357], [2.944, 9.898, 10.58], [2.789, 5.13, 4.042], [3.281, 7.864, 6.065], [4.69, 3.677, 6.572], [6.498, 4.969, 9.86]], "O": [[8.02, 7.201, 7.015], [2.188, 9.463, 6.94], [9.606, 0.812, 9.509], [5.087, 7.713, 7.118], [7.48, 1.613, 7.504], [2.212, 6.171, 5.714], [6.152, 4.393, 3.269], [5.246, 10.637, 6.68], [7.671, 10.008, 7.9], [2.611, 0.884, 9.318], [5.718, 10.014, 1.938], [6.644, 0.259, 10.528], [5.216, 3.227, 10.617], [6.353, 2.039, 2.275], [10.618, 8.521, 1.333], [1.045, 9.495, 9.885], [6.401, 4.723, 7.76], [0.094, 3.535, 10.075], [10.044, 9.519, 7.852], [8.685, 9.025, 10.55], [10.249, 7.345, 9.133], [4.45, 10.675, 4.209], [4.435, 9.871, 8.915], [3.636, 2.31, 2.564], [2.594, 8.089, 1.549], [9.559, 5.029, 7.367], [8.749, 5.7, 2.301], [7.367, 3.984, 5.614], [5.857, 5.502, 0.972], [9.995, 2.326, 7.106], [4.9, 7.352, 2.643], [2.845, 10.728, 1.611], [4.495, 8.37, 10.841], [2.659, 8.575, 4.103], [9.993, 0.32, 5.429], [7.509, 7.798, 1.614], [7.219, 6.821, 4.584], [0.632, 4.023, 4.939], [4.779, 1.827, 8.155], [2.403, 5.552, 10.666], [2.766, 7.503, 8.505], [8.566, 10.721, 1.885], [6.521, 8.189, 9.425], [10.276, 8.767, 3.898], [0.752, 3.622, 2.067], [0.206, 0.986, 0.902], [1.513, 1.236, 3.741], [9.792, 5.897, 4.829], [0.041, 7.546, 6.45], [4.741, 5.526, 5.515], [8.439, 3.651, 9.309], [7.435, 0.854, 4.463], [8.27, 6.216, 10.028], [3.58, 4.971, 2.15], [2.409, 1.309, 6.23], [9.246, 2.933, 3.714], [5.365, 2.1, 5.154], [3.164, 3.468, 5.127], [1.101, 5.461, 8.238], [7.938, 9.28, 5.034], [2.422, 2.974, 0.323], [3.397, 4.122, 8.263], [1.007, 6.063, 3.057], [10.685, 5.712, 0.402], [4.612, 6.178, 9.537], [8.474, 2.399, 0.74]], "Sn": [[6.348, 6.284, 6.321], [6.701, 6.293, 2.743], [9.257, 7.07, 0.817], [3.914, 6.548, 0.866], [10.1, 5.26, 9.298], [8.247, 3.497, 7.304], [7.259, 2.833, 3.989], [6.184, 0.336, 8.489], [0.395, 5.539, 6.304], [0.868, 8.404, 8.148], [4.023, 9.305, 2.716], [6.536, 9.109, 0.401], [1.047, 8.031, 2.891], [10.253, 4.629, 3.274], [3.414, 1.619, 4.452], [3.558, 2.652, 9.584], [9.097, 7.695, 5.293], [8.444, 8.266, 8.648], [1.774, 1.728, 1.809], [5.029, 3.55, 1.772], [3.337, 0.161, 7.527], [10.266, 10.245, 0.094], [9.248, 0.451, 7.449], [8.959, 10.454, 3.84]]}}, "structure_relaxed_by_dft": {"cubic_cell_side_angstrom": 10.834, "positions_angstrom": {"Al": [[7.408, 1.135, 1.168], [2.802, 5.716, 8.912], [5.915, 0.354, 5.159], [1.144, 4.364, 0.481], [9.456, 2.479, 10.223], [4.744, 7.921, 8.914]], "In": [[0.449, 2.004, 5.428], [2.924, 9.866, 10.584], [2.834, 5.149, 4.05], [3.272, 7.881, 6.037], [4.672, 3.668, 6.572], [6.484, 4.968, 9.835]], "O": [[8.01, 7.2, 6.996], [2.188, 9.464, 6.939], [9.607, 0.825, 9.528], [5.072, 7.702, 7.097], [7.48, 1.608, 7.472], [2.212, 6.178, 5.719], [6.144, 4.395, 3.254], [5.26, 10.628, 6.683], [7.673, 10.004, 7.905], [2.6, 0.872, 9.304], [5.727, 9.998, 1.934], [6.646, 0.261, 10.518], [5.188, 3.231, 10.6], [6.338, 2.036, 2.267], [10.591, 8.489, 1.332], [1.026, 9.499, 9.884], [6.38, 4.725, 7.723], [0.049, 3.532, 10.064], [10.049, 9.529, 7.85], [8.665, 9.019, 10.536], [10.232, 7.352, 9.126], [4.47, 10.663, 4.214], [4.449, 9.856, 8.924], [3.641, 2.315, 2.559], [2.578, 8.085, 1.526], [9.552, 5.024, 7.366], [8.743, 5.686, 2.301], [7.404, 4.007, 5.58], [5.847, 5.51, 0.955], [10.009, 2.331, 7.139], [4.876, 7.341, 2.662], [2.889, 10.725, 1.613], [4.502, 8.336, 10.827], [2.646, 8.59, 4.088], [10.001, 0.354, 5.437], [7.493, 7.781, 1.599], [7.21, 6.838, 4.567], [0.601, 4.013, 4.964], [4.788, 1.836, 8.159], [2.407, 5.517, 10.654], [2.758, 7.513, 8.53], [8.535, 10.699, 1.884], [6.52, 8.156, 9.409], [10.283, 8.788, 3.9], [0.753, 3.608, 2.068], [0.205, 0.852, 1.087], [1.537, 1.236, 3.766], [9.785, 5.909, 4.814], [0.033, 7.554, 6.448], [4.74, 5.509, 5.473], [8.364, 3.639, 9.283], [7.445, 0.872, 4.455], [8.273, 6.191, 10.021], [3.571, 4.959, 2.14], [2.446, 1.312, 6.245], [9.23, 2.931, 3.678], [5.376, 2.106, 5.162], [3.142, 3.462, 5.125], [1.099, 5.474, 8.23], [7.943, 9.304, 5.029], [2.377, 2.939, 0.302], [3.36, 4.107, 8.242], [1.023, 6.057, 3.062], [10.699, 5.719, 0.397], [4.603, 6.156, 9.493], [8.458, 2.404, 0.752]], "Sn": [[6.337, 6.279, 6.296], [6.689, 6.292, 2.732], [9.243, 7.044, 0.822], [3.898, 6.536, 0.869], [10.103, 5.275, 9.288], [8.243, 3.493, 7.277], [7.26, 2.843, 3.966], [6.192, 0.344, 8.486], [0.387, 5.548, 6.292], [0.867, 8.4, 8.147], [4.033, 9.304, 2.714], [6.535, 9.099, 0.388], [1.041, 8.024, 2.88], [10.254, 4.614, 3.279], [3.439, 1.62, 4.444], [3.537, 2.644, 9.57], [9.089, 7.706, 5.277], [8.432, 8.259, 8.635], [1.778, 1.72, 1.829], [5.028, 3.548, 1.76], [3.356, 0.147, 7.533], [10.24, 10.229, 0.112], [9.253, 0.457, 7.45], [8.98, 10.485, 3.836]]}}, "run_times": ["melt and quench on the learned potential PET-MAD-S 1.6, 6 runs (97 to 102 atoms): 4,789 to 7,122 s each on 4 vCPUs (Intel Xeon).", "r²SCAN+rVV10 relaxation in VASP, 6 runs (97 to 102 atoms): 330 to 963 s each on 16 vCPUs (AMD EPYC, Intel Xeon).", "r²SCAN response to a field in VASP, 4 runs (97 to 102 atoms): 1,108 to 3,230 s each on 16 vCPUs (AMD EPYC, Intel Xeon).", "r²SCAN+rVV10 force constants in VASP, 4 runs (97 to 102 atoms): 702 to 950 s each on 16 vCPUs (Intel Xeon).", "r²SCAN+rVV10 elastic constants in VASP, 6 runs (97 to 102 atoms): 1,196 to 1,914 s each on 16 vCPUs (AMD EPYC, Intel Xeon).", "HSE06 levels in VASP, 4 runs (97 to 102 atoms): 191 to 354 s each on 16 vCPUs (AMD EPYC, Intel Xeon).", "r²SCAN optical spectrum in VASP, 4 runs (97 to 102 atoms): 1,308 to 1,960 s each on 16 vCPUs (AMD EPYC, Intel Xeon)."]}